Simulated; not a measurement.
{"formula": "Cs2KYF6", "space_group": "Fm-3m", "property": "band gap", "method": {"name": "HSE06, without phonons or spin–orbit coupling, but for the values that name the coupling", "program": "dft"}, "values": {"band_gap_eV": 8.77, "gap_type": "direct", "valence_top_at": "Γ", "conduction_bottom_at": "Γ", "least_direct_gap_eV": 8.77, "band_gap_with_spin_orbit_eV": 8.76}, "structure": {"cell": {"a": 9.436}, "sites": [["Cs", "8c", 0.25, 0.25, 0.25], ["K", "4a", 0, 0, 0], ["Y", "4b", 0.5, 0.5, 0.5], ["F", "24e", 0.2704, 0, 0]], "relaxed_in": "r²SCAN", "starting_structure": "a measured one from the Crystallography Open Database"}, "ground_state": {"method": "r²SCAN", "program": "dft", "energy_above_hull_meV_per_atom": 0, "band_gap_eV": 7.56, "magnetic_order": "none"}, "notes_on_the_results": {"notes": ["The gap with spin–orbit coupling is HSE06's, less the 0.01 eV that the coupling takes from the gap in r²SCAN on this structure."], "on_the_method": {"known_error": "In our tests on 19 halides to which it gave over 6 eV, HSE06 was 2 eV narrower than the measured gap on average."}}, "run_times": {"this_property": ["HSE06 single point with band energies (10 atoms, 3×3×3 k-mesh, bands at 3 k-points): 10 s on 16 vCPUs (AMD EPYC).", "r²SCAN+SOC single point with band energies (10 atoms, 4×4×4 k-mesh, with a search for the band edges over many further k-points): 5 s on 16 vCPUs (AMD EPYC).", "Together these used 4.0 vCPU-minutes.", "Of these, the runs added for a study of the band edges with spin–orbit coupling (methods run: r²SCAN+SOC) used 80 vCPU-seconds.", "A calculation may also rest on runs that weren't added for it."]}}